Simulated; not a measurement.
{"formula": "BaAgTeF", "space_group": "P4/nmm", "property": "point defect", "of": {"defect": "Te vacancy"}, "method": {"name": "r²SCAN+rVV10 supercell at one k-point, searched from several starting structures in PBEsol, corrected for its size, and set against HSE06's band edges", "program": "VASP 6.6.1, with our DFT code for the band edges and the permittivity, and pydefect 0.10.1 for the correction", "known_error": "Seven anion vacancies' levels were 0.6 eV from measured ones on average; formation energies were 0.5 eV off for Schottky and Frenkel pairs, nearly all in halides, and a like calculation of neutral oxygen vacancies was 0.8 eV off."}, "notes": ["Charges from +2 to −4 were calculated, in a supercell of 48 atoms whose images lie 10.1 Å apart. There, at one mean-value k-point, away from Γ, VASP relaxed 20 defect structures with PBEsol, and then, with r²SCAN+rVV10, the best at each charge that the defect held. A relaxation stops, often at its first step in the second functional, once it is predicted to gain under 4 meV more in the first or 8 meV in the second, and that gain is counted. One that runs out of steps may have up to 50 meV left. The size correction (after Kumagai and Oba) uses a static permittivity of 12.3 to 13.2 by axis.", "F₂ is taken as no richer than at 1000 K and 1 bar, and all else is at 0 K.", "The remaining notes are on the crystal's structure and ground state.", "r²SCAN+rVV10 puts Cu's and Ag's filled d levels too high, so such a compound's gap is typically 0.6 to 1.1 eV too narrow, and can close.", "With spin–orbit coupling a gap in r²SCAN+rVV10 is usually too narrow, so it needn't be nearer the real one than the gap without."], "caution": "Some of these results are doubtful; see the notes after them.", "structure": {"origin_choice": 2, "cell": {"a": 4.529, "c": 9.544}, "sites": [["Ag", "2a", 0.75, 0.25, 0], ["Ba", "2c", 0.25, 0.25, 0.3538], ["Te", "2c", 0.25, 0.25, 0.8129], ["F", "2b", 0.75, 0.25, 0.5]], "relaxed_in": "r²SCAN+rVV10", "starting_structure": "a calculated one from the Materials Project"}, "values": {"host_band_gap_eV": 2.52, "stable_charges": [2, 1, 0, -1, -2], "transition_levels": [{"charges": "+2/+1", "above_valence_band_eV": 0.29, "below_conduction_band_eV": 2.23}, {"charges": "+1/0", "above_valence_band_eV": 0.37, "below_conduction_band_eV": 2.15}, {"charges": "0/-1", "above_valence_band_eV": 2.09, "below_conduction_band_eV": 0.43}, {"charges": "-1/-2", "above_valence_band_eV": 2.21, "below_conduction_band_eV": 0.31}], "formation_energy_with_fermi_level_at_valence_band_top_eV": {"+2": 1.2, "+1": 1.49, "0": 1.86, "-1": 3.95, "-2": 6.16, "-3": 8.88, "-4": 11.86}, "formation_energy_with_fermi_level_in_mid_gap_eV": 1.86, "growth_for_these_energies": {"favours_the_defect": "most", "chemical_potentials_from_elements_at_0_K_eV": {"Te": -0.71}, "in_equilibrium_with": ["elemental Ag", "solid Ba₂TeF₂ from Alexandria"]}, "opposite_growth": {"chemical_potentials_from_elements_at_0_K_eV": {"Te": 0.0}, "in_equilibrium_with": ["elemental Te"], "adds_to_formation_energy_eV": 0.71}, "unpaired_electrons": {"+2": 0, "+1": 1, "0": 0, "-1": 1, "-2": 2}, "capture_of_a_carrier": {"charge_before": -1, "captures": "hole", "zero_phonon_line_eV": 2.09, "relaxation_energy_eV": 0.64, "mean_phonon_energy_meV": null, "huang_rhys_factor": null, "classical_barrier_to_nonradiative_capture_eV": null, "emission_peak_if_radiative_eV": 1.45, "emission_width_at_300_K_eV": 0.43}}, "ground_state": {"method": "r²SCAN+rVV10", "program": "our DFT code", "energy_above_hull_meV_per_atom": 0, "magnetic_order": "none"}, "notes_on_the_results": {"notes": ["Aligned by the mean electrostatic potential, HSE06's valence-band top lies 0.31 eV below r²SCAN+rVV10's, and its conduction-band bottom 0.16 eV above r²SCAN+rVV10's, whose gap is 2.05 eV with the supercell's settings. These values leave out spin–orbit coupling, which narrows the ground state's gap by 0.20 eV. Unless it is said below, a deep level stays put while those edges move, so its depth changes by that edge's shift.", "At a charge of +2, its 4 nearest Ag (at first 2.88 Å away) move about 0.5 Å outwards. At a charge of +1, with one unpaired electron, its 4 nearest Ag (at first 2.88 Å away) move about 0.25 Å inwards. At a charge of 0, its 4 nearest Ag (at first 2.88 Å away) move about 0.4 Å inwards. At a charge of −1, with one unpaired electron and 48% of the atoms' spin on three Ag, one Ag atom nearby moves 2.6 Å, into the empty site, and then has 3 Ag at 2.70 to 2.76 Å and 4 Ba at 3.52 to 3.79 Å. At a charge of −2, with two unpaired electrons and 51% of the atoms' spin on four Ag, one Ag atom nearby moves 2.9 Å, into the empty site, and then has 3 Ag at 2.73 to 2.76 Å and 4 Ba at 3.41 to 3.51 Å.", "At a charge of −1 the defect can capture a hole from the valence-band top, which frees 2.09 eV. The atoms then rearrange, by 23.7 amu^½ Å in mass-weighted distance, and give 0.64 eV to phonons, so the emission peaks at 1.45 eV. Of that relaxation, 0.17 eV is the correction for the cell's size, mostly for the ions' polarisation beyond it. The motion and its forces are only those within the cell. An atom moves by 1.5 Å or more, so that distance is too long if a like site lies nearer. By the forces that set off that motion, the phonons' mean energy is 9 meV, and so the Huang–Rhys factor is 72. That makes the band 0.18 eV wide at half its height in the cold, and 0.43 eV at 300 K. The two states' parabolas cross 0.82 eV up, which is the classical barrier to capture without light. Any error in HSE06's gap passes into these energies. One pair of parabolas doesn't describe so long a move, so the phonons' energy, the Huang–Rhys factor and the barrier can't be trusted. In our tests in GaN, this method's emission peaks were 0.15 to 0.9 eV too low.", "That near the valence-band top, and at so high a charge, (+2/+1) may not lie in the gap at all, given the error of the correction for the cell's size.", "The size correction reaches 3.4 eV, so the energy at a charge of −3 and −4 is less sure. The level (+2/+1) lies inside r²SCAN's own valence band, and would leave the gap if it moved with that edge to HSE06's. The charges +1 and −1 are stable by 0.06 eV at most, which is within this method's error, so they may not all be stable. Each charge's spin was chosen at a k-point that splits degenerate levels, and in PBEsol unless another came close there, so a higher one may be the true one. At a charge of −1 and −2 it has in effect become Ag on Te's site beside a vacancy of Ag. No barrier to that change was calculated, so a plain vacancy may persist, with other levels. Only the nearest neighbours are listed, so longer bonds may be left out. HSE06 often makes so wide a gap too narrow, by a few tenths of an eV or, in the widest, by over 2 eV, so levels may lie further from one edge or both than is given, and one just inside the true gap may be missed. The edges' error also passes into the formation energies of charged states, and of those with a shallow or localised carrier."]}, "run_times": {"this_property": ["Our DFT code, r²SCAN single point, 2 runs (8 atoms): 11 s (75 k-points) and 11 s (192 k-points) on 4 vCPUs (AMD EPYC).", "Our DFT code, r²SCAN single point with band energies, 2 runs (8 atoms, 75 k-points): 9 s (bands at 3 k-points) and 17 s (bands at 58 k-points) on 4 vCPUs (AMD EPYC).", "Our DFT code, HSE06 single point with band energies (8 atoms, 75 k-points, bands at 2 k-points): 44 s on 16 vCPUs (AMD EPYC).", "Our DFT code, r²SCAN single point with band energies (8 atoms, 147 k-points, bands at 4 k-points): 9 s on 4 vCPUs (AMD EPYC).", "Our DFT code, r²SCAN DFPT Γ-point phonons, permittivity and Born charges with their ground state (8 atoms, 72 k-points, further k-points of its own for the field's response): 36 s on 16 vCPUs (AMD EPYC).", "pydefect, finite-size charge corrections, 24 runs: 2 to 3 s each on 4 vCPUs, summing to 52 s.", "Its runs, timed or not, include those on the perfect crystal, and any on an element, but not those behind its hull of competing phases."]}}